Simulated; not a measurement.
{"formula": "C14H10IN", "space_group": "Cc", "property": "effective masses", "method": {"name": "r²SCAN+rVV10 without spin–orbit coupling or phonons, as the bare bands' conductivity masses, averaged over each edge's carriers at 300 K", "program": "The DFT code and BoltzTraP2 26.3.1"}, "notes": ["A carrier's mass is the harmonic mean over directions.", "The distance to the next band is the least at one k-point, among the states within 0.1 eV of the edge.", "Values are capped at 50 mₑ. A heavier mass is only rough, and the interpolation's noise can make it far too light.", "Coordinates of k are in the reciprocal axes of the conventional cell.", "The remaining notes are on the crystal's structure and ground state.", "In a crystal of molecules, the gap in r²SCAN+rVV10 was typically 35 to 45% narrower than by G₀W₀ in our tests."], "values": {"electron_mass_mₑ": 6.9, "electron_masses_by_direction_mₑ": {"at 14° from [10−1]": 4.4, "at 4° from [101]": 5.5, "along b": 36}, "electron_density_of_states_mass_mₑ": 6.8, "effective_density_of_conduction_states_at_300_K_per_cm3": 4.5e+20, "conduction_bottom_at": "zone-boundary point k = (0.5, 0.5, −0.5)", "distance_to_the_next_conduction_band_eV": 0.0, "hole_mass_mₑ": 7.4, "hole_masses_by_direction_mₑ": {"at 2° from the normal to the bc plane": 3.0, "at 2° from c": 18, "along b": "over 50"}, "hole_density_of_states_mass_mₑ": 9.5, "effective_density_of_valence_states_at_300_K_per_cm3": 7.3e+20, "valence_top_at": "near k = (0.04, 0.11, −0.46)", "distance_to_the_next_valence_band_eV": 0.0}, "structure": {"cell": {"a": 6.982, "b": 20.277, "c": 8.184, "beta": 100.35}, "sites": [["C", "4a", 0, 0.0315, 0], ["C", "4a", 0.024, 0.1441, 0.6544], ["C", "4a", 0.0181, 0.1678, 0.4938], ["C", "4a", 0.0859, 0.0634, 0.1466], ["C", "4a", 0.1903, 0.419, 0.5254], ["C", "4a", 0.2697, 0.1009, 0.3815], ["C", "4a", 0.2766, 0.0624, 0.2449], ["C", "4a", 0.2713, 0.386, 0.67], ["C", "4a", 0.3031, 0.4598, 0.4415], ["C", "4a", 0.3716, 0.2314, 0.0637], ["C", "4a", 0.3784, 0.2545, 0.2245], ["C", "4a", 0.4422, 0.2701, 0.9475], ["C", "4a", 0.4549, 0.3165, 0.27], ["C", "4a", 0.4692, 0.3955, 0.7292], ["H", "4a", 0.0363, 0.413, 0.4763], ["H", "4a", 0.078, 0.0948, 0.6868], ["H", "4a", 0.0874, 0.0006, 0.9343], ["H", "4a", 0.1837, 0.3547, 0.7347], ["H", "4a", 0.2357, 0.4848, 0.3286], ["H", "4a", 0.3115, 0.1831, 0.0286], ["H", "4a", 0.3227, 0.2245, 0.3148], ["H", "4a", 0.4029, 0.0363, 0.22], ["H", "4a", 0.4379, 0.2527, 0.8216], ["H", "4a", 0.4573, 0.3348, 0.3947], ["N", "4a", 0.0851, 0.1275, 0.3736], ["I", "4a", 0.4984, 0.1209, 0.5728]], "relaxed_in": "r²SCAN+rVV10", "starting_structure": "a measured one from the Crystallography Open Database"}, "ground_state": {"method": "r²SCAN+rVV10", "program": "dft", "energy_above_hull_meV_per_atom": 243, "magnetic_order": "none"}, "notes_on_the_results": {"notes": ["Holes, whose edge lies at a point near k = (0.04, 0.11, −0.46): 2.99 mₑ at 2° from the normal to the bc plane, 18.3 at 2° from c and 54 along b, with a harmonic mean of 7.37. Their density-of-states mass, with all bands and valleys, is 9.45 mₑ. At the edge's own wavevector, the next band lies 0.02 eV lower. Among the states within 0.1 eV of the edge, that vertical distance falls to zero."], "on_the_method": {"known_error": "We have no test on crystals of molecules or on bands as narrow as its electrons' and holes', whose masses depend strongly on the functional, and whose real carriers often hop as small polarons."}}, "run_times": {"this_property": ["r²SCAN+rVV10 single point with band energies, 6 runs (52 atoms, 20 k-points): from 9 s (bands at 2 k-points) to 73 s (bands at 320 k-points) on 16 vCPUs (AMD EPYC), summing to 3.7 min.", "BoltzTraP2, band interpolation and Boltzmann transport (52 atoms, 9 bands, 325 irreducible k-points): 7 s on 4 vCPUs (AMD EPYC).", "Together these used 59 vCPU-minutes."]}}